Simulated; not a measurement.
{"material": "monolayer GeSe on Nb(110)", "family": "contacts to monolayer semiconductors", "design": {"channel": "GeSe", "contact": "Nb", "face": null}, "system": "monolayer GeSe on Nb(110)", "channel": "GeSe", "contact": "Nb", "contact_structure": "bcc", "contact_face": "(110)", "method": "One unstrained sheet on a slab of the contact, relaxed in r²SCAN+rVV10 by our DFT code, with 0.1 eV of Gaussian smearing, from a structure that the learned potential PET-MAD had chosen and relaxed. The free sheet's HSE06 band edges, with spin–orbit shifts from r²SCAN in VASP, are placed by the electrostatic potential at the sheet's innermost atoms. The values are the cells' weighted mean.", "check_against_measurements": {"summary": "Against published spectra of 18 monolayers on clean conductors (such as those of Bruix et al.), hole barriers were 0.20 eV off (root mean square, and 0.64 at worst), and the change from one channel to another 0.13 eV off, while three monolayer transistors' electron barriers (Xing et al. and Liu et al.) were 0.16 to 0.63 eV under the calculated ones. The change from one contact to another is much less sure: in those spectra it was 0.23 eV off, no better than predicting no change (0.20), and in devices, mostly of thicker flakes that were calculated as one sheet, it was 0.34 eV off against 0.42, a gain that rests on one laboratory's series, with only 5 of 14 large calculated changes measured at half their size or more. One more measured contact gave no result, as its relaxation didn't settle. A later comparison, with one spectrum each of MoSSe, WSSe, PtTe₂, phosphorene, arsenene and PbI₂ (such as that of Sakano et al.), was worse: their hole barriers were 0.38 eV off (0.73 for phosphorene), and a change of channel 0.41 eV, against 0.73 for predicting none. Beyond those, only the dichalcogenides of Mo and W, PtSe₂, InSe and GaSe were compared. The other properties, the metallic compounds and most of the other contacts weren't.", "properties": {"electron barrier": {"bar": "missed, with an error of 0.23 eV in a change of contact in spectra, against 0.20 for predicting no change, though it met the bar in devices and, over all the spectra, for a change of channel", "least_change_taken_as_resolved": "0.45 eV"}, "hole barrier": {"bar": "missed, with an error of 0.23 eV in a change of contact in spectra, against 0.20 for predicting no change, though it met the bar in devices and, over all the spectra, for a change of channel", "least_change_taken_as_resolved": "0.45 eV"}}, "failed": {"a barrier's change between two contacts, against spectra": "an error in a change of 0.23 eV, against a bar of 0.40 and 0.20 for predicting no change, though it beat that against devices"}}, "limits": "This is an ideal, clean and static contact to an undoped sheet, unlike a metal that is evaporated straight onto one. The free sheet's edges are moved rigidly, which leaves out the contact's screening of the gap and the mixing of their states. Barriers read from transistors can be far lower. Only pure Fe, Co and Ni have spin, and no charge density wave is looked for, though a contact's free top layer can relax into one. The sheet can shift one thin slab's work function by up to about 0.3 eV.", "caution": "Some of these results are doubtful; see the notes after them.", "definitions": "The electron barrier is the sheet's conduction edge less the Fermi level, and the hole barrier the Fermi level less its valence edge. The spacing is between the two facing planes of atoms. The work of separation parts the two without letting either relax.", "free_sheet": {"structure": "puckered", "lattice_A": [3.768, 4.628], "ionisation_energy_eV": 5.114, "electron_affinity_eV": 3.244}, "values": {"electron_barrier_eV": 0.925, "hole_barrier_eV": 0.945, "work_function_of_slab_underside_eV": 4.708, "vacuum_level_change_on_adding_sheet_eV": 0.04, "rigid_work_of_separation_J_per_m2": 4.192, "spacing_between_outer_planes_A": 2.029}, "cells": [{"contact_thickness": "4 planes", "contact_strains": [0.0007, -0.0068], "area_A2": 122.07, "weight": 0.5, "values": {"electron_barrier_eV": 0.932, "hole_barrier_eV": 0.938, "work_function_of_slab_underside_eV": 4.716, "vacuum_level_change_on_adding_sheet_eV": 0.048, "rigid_work_of_separation_J_per_m2": 4.197, "spacing_between_outer_planes_A": 2.027}, "largest_force_eV_per_A": 0.038, "structure_from_learned_potential": {"cell_A": [[0.0, 4.628, 0.0], [-26.378, 0.0, 0.0], [0.0, 0.0, 27.389]], "symbols": ["Ge", "Ge", "Se", "Se", "Ge", "Ge", "Se", "Se", "Ge", "Ge", "Se", "Se", "Ge", "Ge", "Se", "Se", "Ge", "Ge", "Se", "Se", "Ge", "Ge", "Se", "Se", "Ge", "Ge", "Se", "Se", "Nb", "Nb", "Nb", "Nb", "Nb", "Nb", "Nb", "Nb", "Nb", "Nb", "Nb", "Nb", "Nb", "Nb", "Nb", "Nb", "Nb", "Nb", "Nb", "Nb", "Nb", "Nb", "Nb", "Nb", "Nb", "Nb", "Nb", "Nb", "Nb", "Nb", "Nb", "Nb", "Nb", "Nb", "Nb", "Nb", "Nb", "Nb", "Nb", "Nb", "Nb", "Nb", "Nb", "Nb", "Nb", "Nb", "Nb", "Nb", "Nb", "Nb", "Nb", "Nb", "Nb", "Nb", "Nb", "Nb", "Nb", "Nb", "Nb", "Nb", "Nb", "Nb", "Nb", "Nb"], "positions_A": [[-36.385, 2.059, 16.099], [-36.292, 6.922, 18.771], [-38.071, 5.217, 19.205], [-34.728, 4.476, 15.959], [-32.995, 2.298, 16.216], [-32.813, 7.128, 18.881], [-34.459, 5.428, 19.378], [-31.322, 4.774, 15.984], [-29.581, 2.663, 16.19], [-29.301, 7.649, 18.743], [-30.732, 5.805, 19.392], [-27.9, 5.124, 15.975], [-25.08, 4.144, 15.977], [-23.387, 6.038, 18.664], [-25.18, 4.361, 18.33], [-23.224, 6.584, 15.999], [-21.469, 4.448, 16.06], [-19.562, 5.967, 20.002], [-21.39, 4.453, 18.457], [-19.782, 6.799, 15.941], [-18.114, 4.563, 16.099], [-17.697, 5.323, 18.439], [-18.136, 3.957, 20.389], [-16.427, 7.126, 15.934], [-14.77, 4.758, 16.143], [-13.335, 6.881, 18.808], [-15.225, 5.01, 18.555], [-13.03, 7.024, 15.964], [-0.045, 0.033, 13.914], [-1.632, 2.378, 14.044], [-3.262, 0.041, 14.02], [-4.926, 2.341, 14.123], [-6.596, -0.004, 14.003], [-8.224, 2.288, 14.071], [-9.917, -0.033, 13.972], [-11.478, 2.296, 13.964], [-13.118, -0.002, 14.139], [-14.772, 2.322, 13.95], [-16.442, 0.024, 14.073], [-18.113, 2.312, 13.962], [-19.783, -0.013, 14.078], [-21.484, 2.291, 13.995], [-23.137, -0.037, 14.079], [-24.797, 2.264, 13.974], [-24.73, 4.628, 11.646], [0.0, 2.314, 11.646], [-1.649, 0.0, 11.646], [-3.297, 2.314, 11.646], [-4.946, 0.0, 11.646], [-6.594, 2.314, 11.646], [-8.243, 0.0, 11.646], [-9.892, 2.314, 11.646], [-11.54, 0.0, 11.646], [-13.189, 2.314, 11.646], [-14.838, 0.0, 11.646], [-16.486, 2.314, 11.646], [-18.135, 0.0, 11.646], [-19.784, 2.314, 11.646], [-21.432, 0.0, 11.646], [-23.081, 2.314, 11.646], [-23.081, 4.628, 9.255], [-24.73, 2.314, 9.255], [0.0, 4.628, 9.255], [-1.649, 2.314, 9.255], [-3.297, 0.0, 9.255], [-4.946, 2.314, 9.255], [-6.594, 0.0, 9.255], [-8.243, 2.314, 9.255], [-9.892, 0.0, 9.255], [-11.54, 2.314, 9.255], [-13.189, 0.0, 9.255], [-14.838, 2.314, 9.255], [-16.486, 0.0, 9.255], [-18.135, 2.314, 9.255], [-19.784, 0.0, 9.255], [-21.432, 2.314, 9.255], [-21.432, 0.0, 7.0], [-23.081, 2.314, 7.0], [-24.73, 0.0, 7.0], [0.0, 2.314, 7.0], [-1.649, 0.0, 7.0], [-3.297, 2.314, 7.0], [-4.946, 0.0, 7.0], [-6.594, 2.314, 7.0], [-8.243, 0.0, 7.0], [-9.892, 2.314, 7.0], [-11.54, 0.0, 7.0], [-13.189, 2.314, 7.0], [-14.838, 0.0, 7.0], [-16.486, 2.314, 7.0], [-18.135, 0.0, 7.0], [-19.784, 2.314, 7.0]]}, "structure_after_dft": {"cell_A": [[0.0, 4.628, 0.0], [-26.378, 0.0, 0.0], [0.0, 0.0, 27.389]], "symbols": ["Ge", "Ge", "Se", "Se", "Ge", "Ge", "Se", "Se", "Ge", "Ge", "Se", "Se", "Ge", "Ge", "Se", "Se", "Ge", "Ge", "Se", "Se", "Ge", "Ge", "Se", "Se", "Ge", "Ge", "Se", "Se", "Nb", "Nb", "Nb", "Nb", "Nb", "Nb", "Nb", "Nb", "Nb", "Nb", "Nb", "Nb", "Nb", "Nb", "Nb", "Nb", "Nb", "Nb", "Nb", "Nb", "Nb", "Nb", "Nb", "Nb", "Nb", "Nb", "Nb", "Nb", "Nb", "Nb", "Nb", "Nb", "Nb", "Nb", "Nb", "Nb", "Nb", "Nb", "Nb", "Nb", "Nb", "Nb", "Nb", "Nb", "Nb", "Nb", "Nb", "Nb", "Nb", "Nb", "Nb", "Nb", "Nb", "Nb", "Nb", "Nb", "Nb", "Nb", "Nb", "Nb", "Nb", "Nb", "Nb", "Nb"], "positions_A": [[-36.294, 2.208, 16.066], [-36.283, 6.902, 18.671], [-38.058, 5.148, 18.884], [-34.74, 4.588, 15.915], [-32.982, 2.305, 16.175], [-32.775, 7.03, 18.822], [-34.487, 5.4, 19.359], [-31.344, 4.732, 15.951], [-29.65, 2.545, 16.216], [-29.382, 7.515, 18.757], [-30.776, 5.568, 19.329], [-27.944, 4.792, 15.972], [-24.922, 4.591, 15.918], [-23.286, 6.333, 18.703], [-25.123, 4.754, 18.241], [-23.18, 6.945, 15.931], [-21.432, 4.643, 16.041], [-19.418, 6.492, 19.965], [-21.329, 4.744, 18.406], [-19.74, 7.02, 15.953], [-18.091, 4.712, 16.113], [-17.668, 5.393, 18.522], [-18.098, 4.123, 20.513], [-16.433, 7.111, 15.943], [-14.819, 4.777, 16.142], [-13.3, 6.888, 18.725], [-15.223, 5.049, 18.588], [-13.061, 7.047, 15.95], [-0.058, -0.003, 13.916], [-1.666, 2.326, 14.084], [-3.287, 0.008, 13.966], [-4.91, 2.311, 14.035], [-6.588, -0.017, 13.949], [-8.207, 2.289, 13.993], [-9.933, -0.021, 13.934], [-11.503, 2.307, 13.969], [-13.142, 0.013, 14.126], [-14.795, 2.332, 13.939], [-16.439, 0.016, 14.022], [-18.094, 2.328, 13.945], [-19.736, 0.004, 14.04], [-21.414, 2.313, 13.957], [-23.074, 0.006, 14.034], [-24.806, 2.309, 13.978], [-24.73, 4.628, 11.63], [0.0, 2.314, 11.63], [-1.649, 0.0, 11.63], [-3.297, 2.314, 11.63], [-4.946, 0.0, 11.63], [-6.594, 2.314, 11.63], [-8.243, 0.0, 11.63], [-9.892, 2.314, 11.63], [-11.54, 0.0, 11.63], [-13.189, 2.314, 11.63], [-14.838, 0.0, 11.63], [-16.486, 2.314, 11.63], [-18.135, 0.0, 11.63], [-19.784, 2.314, 11.63], [-21.432, 0.0, 11.63], [-23.081, 2.314, 11.63], [-23.081, 4.628, 9.307], [-24.73, 2.314, 9.307], [0.0, 4.628, 9.307], [-1.649, 2.314, 9.307], [-3.297, 0.0, 9.307], [-4.946, 2.314, 9.307], [-6.594, 0.0, 9.307], [-8.243, 2.314, 9.307], [-9.892, 0.0, 9.307], [-11.54, 2.314, 9.307], [-13.189, 0.0, 9.307], [-14.838, 2.314, 9.307], [-16.486, 0.0, 9.307], [-18.135, 2.314, 9.307], [-19.784, 0.0, 9.307], [-21.432, 2.314, 9.307], [-21.432, 0.0, 7.047], [-23.081, 2.314, 7.047], [-24.73, 0.0, 7.047], [0.0, 2.314, 7.047], [-1.649, 0.0, 7.047], [-3.297, 2.314, 7.047], [-4.946, 0.0, 7.047], [-6.594, 2.314, 7.047], [-8.243, 0.0, 7.047], [-9.892, 2.314, 7.047], [-11.54, 0.0, 7.047], [-13.189, 2.314, 7.047], [-14.838, 0.0, 7.047], [-16.486, 2.314, 7.047], [-18.135, 0.0, 7.047], [-19.784, 2.314, 7.047]]}}, {"contact_thickness": "5 planes", "contact_strains": [0.0007, -0.0068], "area_A2": 122.07, "weight": 0.5, "values": {"electron_barrier_eV": 0.918, "hole_barrier_eV": 0.953, "work_function_of_slab_underside_eV": 4.7, "vacuum_level_change_on_adding_sheet_eV": 0.031, "rigid_work_of_separation_J_per_m2": 4.187, "spacing_between_outer_planes_A": 2.03}, "largest_force_eV_per_A": 0.028, "structure_from_learned_potential": {"cell_A": [[0.0, 4.628, 0.0], [-26.378, 0.0, 0.0], [0.0, 0.0, 29.91]], "symbols": ["Ge", "Ge", "Se", "Se", "Ge", "Ge", "Se", "Se", "Ge", "Ge", "Se", "Se", "Ge", "Ge", "Se", "Se", "Ge", "Ge", "Se", "Se", "Ge", "Ge", "Se", "Se", "Ge", "Ge", "Se", "Se", "Nb", "Nb", "Nb", "Nb", "Nb", "Nb", "Nb", "Nb", "Nb", "Nb", "Nb", "Nb", "Nb", "Nb", "Nb", "Nb", "Nb", "Nb", "Nb", "Nb", "Nb", "Nb", "Nb", "Nb", "Nb", "Nb", "Nb", "Nb", "Nb", "Nb", "Nb", "Nb", "Nb", "Nb", "Nb", "Nb", "Nb", "Nb", "Nb", "Nb", "Nb", "Nb", "Nb", "Nb", "Nb", "Nb", "Nb", "Nb", "Nb", "Nb", "Nb", "Nb", "Nb", "Nb", "Nb", "Nb", "Nb", "Nb", "Nb", "Nb", "Nb", "Nb", "Nb", "Nb", "Nb", "Nb", "Nb", "Nb", "Nb", "Nb", "Nb", "Nb", "Nb", "Nb", "Nb", "Nb", "Nb", "Nb", "Nb", "Nb"], "positions_A": [[-36.366, 2.137, 18.467], [-36.237, 6.947, 21.144], [-37.925, 5.201, 21.514], [-34.712, 4.596, 18.302], [-32.968, 2.407, 18.576], [-32.761, 7.22, 21.26], [-34.364, 5.496, 21.765], [-31.323, 4.866, 18.342], [-29.577, 2.74, 18.541], [-29.258, 7.734, 21.078], [-30.676, 5.876, 21.729], [-27.91, 5.263, 18.377], [-25.064, 4.348, 18.338], [-23.308, 6.6, 20.928], [-24.931, 4.735, 20.691], [-23.206, 6.923, 18.295], [-21.39, 4.778, 18.388], [-18.725, 5.634, 20.783], [-21.178, 4.984, 20.794], [-19.763, 7.282, 18.327], [-18.114, 4.821, 18.476], [-17.012, 6.724, 22.253], [-18.238, 4.551, 22.91], [-16.452, 7.229, 18.336], [-14.762, 4.844, 18.466], [-13.305, 6.781, 21.196], [-15.151, 5.069, 20.815], [-13.006, 7.117, 18.345], [-0.065, 0.024, 16.298], [-1.647, 2.363, 16.36], [-3.252, 0.029, 16.394], [-4.916, 2.337, 16.46], [-6.576, -0.011, 16.351], [-8.209, 2.291, 16.436], [-9.915, -0.037, 16.325], [-11.471, 2.29, 16.336], [-13.109, -0.004, 16.482], [-14.78, 2.32, 16.361], [-16.445, 0.003, 16.422], [-18.106, 2.292, 16.35], [-19.753, 0.009, 16.365], [-21.428, 2.312, 16.347], [-23.118, -0.019, 16.488], [-24.824, 2.277, 16.311], [-24.73, 4.628, 14.017], [0.0, 2.314, 14.017], [-1.649, 0.0, 14.017], [-3.297, 2.314, 14.017], [-4.946, 0.0, 14.017], [-6.594, 2.314, 14.017], [-8.243, 0.0, 14.017], [-9.892, 2.314, 14.017], [-11.54, 0.0, 14.017], [-13.189, 2.314, 14.017], [-14.838, 0.0, 14.017], [-16.486, 2.314, 14.017], [-18.135, 0.0, 14.017], [-19.784, 2.314, 14.017], [-21.432, 0.0, 14.017], [-23.081, 2.314, 14.017], [-23.081, 4.628, 11.638], [-24.73, 2.314, 11.638], [0.0, 4.628, 11.638], [-1.649, 2.314, 11.638], [-3.297, 0.0, 11.638], [-4.946, 2.314, 11.638], [-6.594, 0.0, 11.638], [-8.243, 2.314, 11.638], [-9.892, 0.0, 11.638], [-11.54, 2.314, 11.638], [-13.189, 0.0, 11.638], [-14.838, 2.314, 11.638], [-16.486, 0.0, 11.638], [-18.135, 2.314, 11.638], [-19.784, 0.0, 11.638], [-21.432, 2.314, 11.638], [-21.432, 0.0, 9.249], [-23.081, 2.314, 9.249], [-24.73, 0.0, 9.249], [0.0, 2.314, 9.249], [-1.649, 0.0, 9.249], [-3.297, 2.314, 9.249], [-4.946, 0.0, 9.249], [-6.594, 2.314, 9.249], [-8.243, 0.0, 9.249], [-9.892, 2.314, 9.249], [-11.54, 0.0, 9.249], [-13.189, 2.314, 9.249], [-14.838, 0.0, 9.249], [-16.486, 2.314, 9.249], [-18.135, 0.0, 9.249], [-19.784, 2.314, 9.249], [-19.784, 4.628, 7.0], [-21.432, 2.314, 7.0], [-23.081, 4.628, 7.0], [-24.73, 2.314, 7.0], [0.0, 4.628, 7.0], [-1.649, 2.314, 7.0], [-3.297, 4.628, 7.0], [-4.946, 2.314, 7.0], [-6.594, 0.0, 7.0], [-8.243, 2.314, 7.0], [-9.892, 0.0, 7.0], [-11.54, 2.314, 7.0], [-13.189, 0.0, 7.0], [-14.838, 2.314, 7.0], [-16.486, 0.0, 7.0], [-18.135, 2.314, 7.0]]}, "structure_after_dft": {"cell_A": [[0.0, 4.628, 0.0], [-26.378, 0.0, 0.0], [0.0, 0.0, 29.91]], "symbols": ["Ge", "Ge", "Se", "Se", "Ge", "Ge", "Se", "Se", "Ge", "Ge", "Se", "Se", "Ge", "Ge", "Se", "Se", "Ge", "Ge", "Se", "Se", "Ge", "Ge", "Se", "Se", "Ge", "Ge", "Se", "Se", "Nb", "Nb", "Nb", "Nb", "Nb", "Nb", "Nb", "Nb", "Nb", "Nb", "Nb", "Nb", "Nb", "Nb", "Nb", "Nb", "Nb", "Nb", "Nb", "Nb", "Nb", "Nb", "Nb", "Nb", "Nb", "Nb", "Nb", "Nb", "Nb", "Nb", "Nb", "Nb", "Nb", "Nb", "Nb", "Nb", "Nb", "Nb", "Nb", "Nb", "Nb", "Nb", "Nb", "Nb", "Nb", "Nb", "Nb", "Nb", "Nb", "Nb", "Nb", "Nb", "Nb", "Nb", "Nb", "Nb", "Nb", "Nb", "Nb", "Nb", "Nb", "Nb", "Nb", "Nb", "Nb", "Nb", "Nb", "Nb", "Nb", "Nb", "Nb", "Nb", "Nb", "Nb", "Nb", "Nb", "Nb", "Nb", "Nb", "Nb"], "positions_A": [[-36.299, 2.25, 18.397], [-36.223, 6.875, 20.998], [-37.905, 5.065, 21.084], [-34.721, 4.669, 18.248], [-32.944, 2.437, 18.519], [-32.715, 7.136, 21.168], [-34.367, 5.443, 21.682], [-31.336, 4.879, 18.307], [-29.641, 2.706, 18.539], [-29.294, 7.651, 21.063], [-30.685, 5.711, 21.669], [-27.948, 5.033, 18.336], [-24.968, 4.575, 18.258], [-23.232, 6.624, 20.912], [-24.908, 4.824, 20.601], [-23.148, 6.989, 18.233], [-21.401, 4.728, 18.376], [-18.68, 5.359, 20.849], [-21.155, 4.926, 20.803], [-19.774, 7.11, 18.254], [-18.096, 4.741, 18.444], [-17.009, 6.389, 22.454], [-18.341, 4.047, 22.827], [-16.476, 7.13, 18.304], [-14.772, 4.778, 18.46], [-13.263, 6.686, 21.2], [-15.13, 5.015, 20.821], [-13.05, 7.113, 18.3], [-0.073, 0.015, 16.27], [-1.674, 2.334, 16.375], [-3.28, 0.008, 16.316], [-4.913, 2.304, 16.35], [-6.563, -0.018, 16.292], [-8.196, 2.291, 16.332], [-9.923, -0.017, 16.278], [-11.502, 2.31, 16.301], [-13.144, 0.009, 16.427], [-14.808, 2.318, 16.301], [-16.454, -0.0, 16.362], [-18.105, 2.329, 16.275], [-19.748, 0.013, 16.351], [-21.416, 2.326, 16.248], [-23.077, 0.012, 16.396], [-24.824, 2.315, 16.322], [-24.73, 4.628, 13.97], [0.0, 2.314, 13.97], [-1.649, 0.0, 13.97], [-3.297, 2.314, 13.97], [-4.946, 0.0, 13.97], [-6.594, 2.314, 13.97], [-8.243, 0.0, 13.97], [-9.892, 2.314, 13.97], [-11.54, 0.0, 13.97], [-13.189, 2.314, 13.97], [-14.838, 0.0, 13.97], [-16.486, 2.314, 13.97], [-18.135, 0.0, 13.97], [-19.784, 2.314, 13.97], [-21.432, 0.0, 13.97], [-23.081, 2.314, 13.97], [-23.081, 4.628, 11.669], [-24.73, 2.314, 11.669], [0.0, 4.628, 11.669], [-1.649, 2.314, 11.669], [-3.297, 0.0, 11.669], [-4.946, 2.314, 11.669], [-6.594, 0.0, 11.669], [-8.243, 2.314, 11.669], [-9.892, 0.0, 11.669], [-11.54, 2.314, 11.669], [-13.189, 0.0, 11.669], [-14.838, 2.314, 11.669], [-16.486, 0.0, 11.669], [-18.135, 2.314, 11.669], [-19.784, 0.0, 11.669], [-21.432, 2.314, 11.669], [-21.432, 0.0, 9.32], [-23.081, 2.314, 9.32], [-24.73, 0.0, 9.32], [0.0, 2.314, 9.32], [-1.649, 0.0, 9.32], [-3.297, 2.314, 9.32], [-4.946, 0.0, 9.32], [-6.594, 2.314, 9.32], [-8.243, 0.0, 9.32], [-9.892, 2.314, 9.32], [-11.54, 0.0, 9.32], [-13.189, 2.314, 9.32], [-14.838, 0.0, 9.32], [-16.486, 2.314, 9.32], [-18.135, 0.0, 9.32], [-19.784, 2.314, 9.32], [-19.784, 4.628, 7.08], [-21.432, 2.314, 7.08], [-23.081, 4.628, 7.08], [-24.73, 2.314, 7.08], [0.0, 4.628, 7.08], [-1.649, 2.314, 7.08], [-3.297, 4.628, 7.08], [-4.946, 2.314, 7.08], [-6.594, 0.0, 7.08], [-8.243, 2.314, 7.08], [-9.892, 0.0, 7.08], [-11.54, 2.314, 7.08], [-13.189, 0.0, 7.08], [-14.838, 2.314, 7.08], [-16.486, 0.0, 7.08], [-18.135, 2.314, 7.08]]}}], "notes_on_the_results": {"notes": ["a bond in the sheet has changed by over 10%, so the barriers only say where the free sheet's edges would lie"]}, "run_times": ["starting structure from the learned potential PET-MAD, 2 runs (92 to 108 atoms): 136 to 149 s each on 16 vCPUs (AMD EPYC).", "r²SCAN+rVV10 relaxation in our DFT code, 2 runs (92 atoms): 4,276 to 5,702 s each on 16 vCPUs (Intel Xeon).", "r²SCAN+rVV10 single point in our DFT code, 2 runs (92 to 108 atoms): 213 to 242 s each on 60 vCPUs (AMD EPYC).", "r²SCAN+rVV10 single points on the whole and its two parts in our DFT code (92 atoms): 822 s on 16 vCPUs (Intel Xeon).", "r²SCAN+rVV10 relaxation in our DFT code (108 atoms): 2,331 s on 60 vCPUs (Intel Xeon).", "r²SCAN+rVV10 single points on the whole and its two parts in our DFT code (108 atoms): 547 s on 60 vCPUs (Intel Xeon)."]}